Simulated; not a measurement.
{"formula": "Cr2MnRu", "space_group": "P4mm", "property": "magnetic ordering temperature, exchange couplings and magnons", "method": {"name": "r²SCAN linear response, with a classical Monte Carlo", "program": "The DFT code and UppASD 6.0.2"}, "notes": ["The spins are turned slightly, with all the electrons free to relax, and the energy is mapped on E = −Σ J e·e over pairs of unit vectors, so a positive J favours parallel spins.", "In a ferrimagnet the Curie–Weiss temperature describes only the susceptibility far above the transition, and says little about the transition itself.", "The Curie–Weiss temperature is much rougher than an ordering temperature, and can have the wrong sign where couplings compete.", "A coupling's neighbours are the number of such pairs that an atom of its first site has, on average.", "An element's sites are numbered as they come in the structure.", "The remaining notes are on the crystal's structure and ground state.", "r²SCAN puts the magnetic metals Cr, Fe and Co too low in energy beside many of their compounds, so one that has been made can seem unstable, most of all where that element is among its competing phases.", "r²SCAN can give a metal moments that are too large, or that the real one lacks, and can choose the wrong order.", "r²SCAN's large moments on Cr made several metals' volumes over 5% too large in our tests."], "structure": {"cell": {"a": 2.992, "c": 6.006}, "sites": [["Cr", "1a", 0, 0, 0], ["Cr", "1b", 0.5, 0.5, 0.249], ["Mn", "1a", 0, 0, 0.497], ["Ru", "1b", 0.5, 0.5, 0.7573]], "relaxed_in": "r²SCAN", "starting_structure": "a calculated one from the Alexandria database"}, "values": {"curie_temperature_K": 1960, "mean_field_temperature_K": 2840, "curie_weiss_temperature_K": -2950, "model_keeps_the_order": true, "magnon_bandwidth_meV": 767, "spin_wave_stiffness_meV_Å2": 1620, "exchange_stiffness_pJ_per_m": 37, "mean_spins_with_what_they_induce_μB": {"Cr1": 2.0, "Cr2": 2.84, "Mn": 3.91}, "chief_couplings": [{"pair": "Cr2–Mn", "distance_Å": 2.59, "neighbours": 4, "spins": "opposed", "J_meV": -94.2}, {"pair": "Cr1–Cr2", "distance_Å": 2.59, "neighbours": 4, "spins": "opposed", "J_meV": -153.4}, {"pair": "Cr1–Cr2", "distance_Å": 4.98, "neighbours": 4, "spins": "opposed", "J_meV": -13.8}, {"pair": "Cr1–Mn", "distance_Å": 2.98, "neighbours": 1, "spins": "parallel", "J_meV": -70.4}, {"pair": "Cr1–Mn", "distance_Å": 3.02, "neighbours": 1, "spins": "parallel", "J_meV": 54.3}, {"pair": "Cr1–Mn", "distance_Å": 4.25, "neighbours": 4, "spins": "parallel", "J_meV": -16.4}, {"pair": "Cr1–Cr1", "distance_Å": 2.99, "neighbours": 4, "spins": "parallel", "J_meV": 10.3}, {"pair": "Cr2–Cr2", "distance_Å": 2.99, "neighbours": 4, "spins": "parallel", "J_meV": -16.2}, {"pair": "Mn–Mn", "distance_Å": 2.99, "neighbours": 4, "spins": "parallel", "J_meV": -29.9}]}, "ground_state": {"method": "r²SCAN", "program": "dft", "energy_above_hull_meV_per_atom": 83, "magnetic_order": "ferrimagnetic"}, "repeats": [{"of": "the spins' linear response", "report": ["It gave no result. No other code that we have gives this response for a metal."]}], "notes_on_the_results": {"notes": ["In this calculation it is a metal.", "All of one atom's couplings add up to: Cr1 +641, Cr2 +1040, Mn +258 meV. In such a sum each counts as positive where it favours this order. The model fades them out between 12 and 24 Å, and each sum is of the faded ones, though the chief couplings are given whole. In the model, parallel spins lie 748 meV per spin above this order, with the structure held.", "In the model this order is stable against every small turn, so no spiral, canting or other order lies lower.", "The magnons are from linear spin-wave theory without anisotropy. Their stiffness is the geometric mean of three principal values that run from 1400 to 2200 meV Å². The higher magnons would be broadened by the electrons' spin flips.", "The response is on a k-mesh of 1,600 points, with a smearing of 0.1 eV.", "A metal's distant couplings converge slowly. In our test on 142 metals of up to 16 atoms, by the force theorem, a k-mesh 1.5 times as fine, with the couplings faded out by 36 Å, changed the mean-field temperature by a median 1%. It changed those stiffnesses and magnon speeds that we would give as values by a median 3%, and one in ten by over 14%, and it reversed the order's stability against small turns in 9 of the metals."]}, "run_times": {"this_property": ["r²SCAN single point (4 atoms, 294 k-points, spin-polarised, light settings): 8 s on 4 vCPUs (Intel Xeon).", "r²SCAN single point with exchange couplings (4 atoms, 1,600 k-points, spin-polarised): 7.5 min on 4 vCPUs (Intel Xeon).", "UppASD, classical Heisenberg Monte Carlo temperature scan with the model's ground state and spin waves (3 spins and 4,799 couplings per cell, supercells of some thousands of spins): 8.5 min on 4 vCPUs (AMD EPYC).", "Together these used 64 vCPU-minutes."]}}